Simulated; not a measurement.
{"formula": "LiAgHfCl6", "space_group": "P-31c", "property": "spin–orbit splittings at the band edges", "method": {"name": "r²SCAN with spin–orbit coupling", "program": "dft", "known_error": "In our tests on 11 semiconductors with no atom heavier than tellurium, r²SCAN's split-off energies were typically 5% under the measured ones (in Carrier and Wei, arXiv:cond-mat/0403409), while its gaps are usually too narrow, and its spin splittings have had only one test against measurement (Sakano et al., arXiv:1205.3005)."}, "notes": ["The bands, and so the gap, were made self-consistent with spin–orbit coupling, with no atom moved.", "The crystal has an inversion, which with time reversal keeps every level twofold, so no band's spins are split.", "Coordinates of k are in the reciprocal axes of the conventional cell.", "The remaining notes are on the crystal's structure and ground state.", "r²SCAN puts Cu's and Ag's filled d levels too high, so such a compound's gap is typically 1 to 2 eV too narrow, and can close."], "structure": {"cell": {"a": 6.404, "c": 11.925}, "sites": [["Li", "2c", "1/3", "2/3", 0.25], ["Ag", "2b", 0, 0, 0], ["Hf", "2d", "2/3", "1/3", 0.25], ["Cl", "12i", 0.0113, 0.3597, 0.632]], "relaxed_in": "r²SCAN", "starting_structure": "a calculated one from the Alexandria database"}, "values": {"r²SCAN_gap_without_the_coupling_eV": 3.2, "r²SCAN_gap_with_the_coupling_eV": 3.16, "valence_top_at": "M", "conduction_bottom_at": "near k = (0.33, 0.33, 0.42)", "valence_spin_splitting_meV": 0, "valence_spin_splitting_coefficient_α_eV_Å": 0, "conduction_spin_splitting_meV": 0, "conduction_spin_splitting_coefficient_α_eV_Å": 0}, "ground_state": {"method": "r²SCAN", "program": "dft", "energy_above_hull_meV_per_atom": 0, "magnetic_order": "none"}, "notes_on_the_results": {"notes": ["Without the coupling, neither edge is a threefold level that lies clear of the other bands, so no split-off energy is given."]}, "run_times": {"this_property": ["r²SCAN+SOC single point with band energies (18 atoms, 32 k-points, with a search for the band edges over many further k-points): 18 s on 16 vCPUs (Intel Xeon)."]}}